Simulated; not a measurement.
{"series": "A molecule breaks one of a surface atom's bonds (the etchant: HF; the surface: Ge(111), with one H on each top Ge atom; the site: 1; the bond: to *Ge (a back bond); the atom's end groups: F₃; the atom's bonds to the solid: 1; the earlier steps: 2 × HF)", "what_changes": "the proton's relay", "about": "These values are gathered from the members' own records, and the series may have further members that aren't given here. A pair of members is compared in the methods that have both. The methods disagree on it if two put it in opposite orders, each by more than any stated margin, and it's otherwise too close to tell if one is within that margin. Signs are counted likewise. A percentage is null where the mean size is within the margin. Agreement between methods doesn't show that they're right.", "quantities": [{"quantity": "the barrier from the lowest earlier minimum on the surface to the saddle, in eV"}, {"quantity": "the largest rise on the whole way from the reactants to the products, any desorption included, in eV"}, {"quantity": "the saddle's energy from the gas, in eV"}, {"quantity": "the adsorption energy, in eV", "methods_and_checks": ["Plane-wave PAW DFT on slabs in VASP 6.6.1, with no zero-point terms. A learned potential proposed the structures, r²SCAN+rVV10 converged them, and any other method is a single point on those. Where 17 saddles from the same search were set against experiments, mostly for small molecules on silicon and metals, r²SCAN+rVV10's energy from the gas was off by 0.38 eV on average (70% of their mean size), and too low in 16. Against seven measured activation energies of eliminations from silanes, halodisilanes and germanes in the gas, r²SCAN+rVV10 with zero-point terms was off by 0.18 eV on average (8%), and missed our mark on the changes between like reactions (0.28 eV off, or about 100% of their mean size). On those molecules ωB97M-V (7%) and CCSD(T) (5%) met our marks. The highest step of one atom's removal didn't predict the measured activation energies of eight whole etches of Si and SiO₂, and missed our mark. Three of those, all by halogens or their atoms, had a stage for which no path to a stable product was found, and the other five were off by 0.8 eV on average (about 80%). These checks, and any counts of repeated searches, are from calculations in our DFT code, another code. The quickest 26 of 28 steps that were searched afresh in both codes had the same sort of outcome, though in one a search found only a part of the path. Their r²SCAN+rVV10 barriers and other energies differed by a mean 0.018 eV (under 2%), and by at most 0.05 eV but for two reaction energies (0.13 and 0.28 eV), whose searches probably found different products. The other 2 weren't compared. RPBE has no dispersion term, so can put a state that dispersion binds, as it does a large adsorbed molecule, far too high. The methods' agreement is therefore also counted without it. A value “on a cluster” is a hybrid's on the slab, corrected to the named method on a cluster that is cut from it, and so isn't independent of that hybrid's."], "agreement": {"margin": 0.03, "all methods but RPBE and ωB97M-V on a cluster": {"on_each_pair's_order": {"agree": 6, "disagree": 0}}, "all methods": {"on_each_pair's_order": {"agree": 5, "disagree": 0, "too_close_to_tell": 1}}, "HSE06-D3(BJ) against r²SCAN+rVV10": {"on_each_pair's_order": {"agree": 6, "disagree": 0}, "mean_difference": 0.115, "mean_absolute_difference_as_percent_of_the_mean_size": 12.9}, "rev-vdW-DF2 against r²SCAN+rVV10": {"on_each_pair's_order": {"agree": 6, "disagree": 0}, "mean_difference": 0.075, "mean_absolute_difference_as_percent_of_the_mean_size": 8.4}, "RPBE against r²SCAN+rVV10": {"on_each_pair's_order": {"agree": 5, "disagree": 0, "too_close_to_tell": 1}, "mean_difference": 0.562, "mean_absolute_difference_as_percent_of_the_mean_size": 63.0}, "ωB97M-V on a cluster against r²SCAN+rVV10": {"on_each_pair's_order": {"agree": 3, "disagree": 0}, "mean_difference": 0.127, "mean_absolute_difference_as_percent_of_the_mean_size": 12.3}}}, {"quantity": "the reaction energy, in eV", "methods_and_checks": ["Plane-wave PAW DFT on slabs in VASP 6.6.1, with no zero-point terms. A learned potential proposed the structures, r²SCAN+rVV10 converged them, and any other method is a single point on those. Where 17 saddles from the same search were set against experiments, mostly for small molecules on silicon and metals, r²SCAN+rVV10's energy from the gas was off by 0.38 eV on average (70% of their mean size), and too low in 16. Against seven measured activation energies of eliminations from silanes, halodisilanes and germanes in the gas, r²SCAN+rVV10 with zero-point terms was off by 0.18 eV on average (8%), and missed our mark on the changes between like reactions (0.28 eV off, or about 100% of their mean size). On those molecules ωB97M-V (7%) and CCSD(T) (5%) met our marks. The highest step of one atom's removal didn't predict the measured activation energies of eight whole etches of Si and SiO₂, and missed our mark. Three of those, all by halogens or their atoms, had a stage for which no path to a stable product was found, and the other five were off by 0.8 eV on average (about 80%). These checks, and any counts of repeated searches, are from calculations in our DFT code, another code. The quickest 26 of 28 steps that were searched afresh in both codes had the same sort of outcome, though in one a search found only a part of the path. Their r²SCAN+rVV10 barriers and other energies differed by a mean 0.018 eV (under 2%), and by at most 0.05 eV but for two reaction energies (0.13 and 0.28 eV), whose searches probably found different products. The other 2 weren't compared. RPBE has no dispersion term, so can put a state that dispersion binds, as it does a large adsorbed molecule, far too high. The methods' agreement is therefore also counted without it. A value “on a cluster” is a hybrid's on the slab, corrected to the named method on a cluster that is cut from it, and so isn't independent of that hybrid's. A relay comes back unchanged, so it can't change this energy. Any differences here only show which forms of the surface and the product each case's search found."], "agreement": {"margin": 0.03, "all methods but RPBE and ωB97M-V on a cluster": {"on_each_pair's_order": {"agree": 0, "disagree": 0, "too_close_to_tell": 6}}, "all methods": {"on_each_pair's_order": {"agree": 0, "disagree": 0, "too_close_to_tell": 6}}, "HSE06-D3(BJ) against r²SCAN+rVV10": {"on_each_pair's_order": {"agree": 0, "disagree": 0, "too_close_to_tell": 6}, "mean_difference": 0.03, "mean_absolute_difference_as_percent_of_the_mean_size": 14.3}, "rev-vdW-DF2 against r²SCAN+rVV10": {"on_each_pair's_order": {"agree": 0, "disagree": 0, "too_close_to_tell": 6}, "mean_difference": 0.138, "mean_absolute_difference_as_percent_of_the_mean_size": 65.5}, "RPBE against r²SCAN+rVV10": {"on_each_pair's_order": {"agree": 0, "disagree": 0, "too_close_to_tell": 6}, "mean_difference": -0.435, "mean_absolute_difference_as_percent_of_the_mean_size": 207.1}}}]}